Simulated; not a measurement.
{"formula": "NiAl2Cl8", "space_group": "C2/c", "property": "band gap", "method": {"name": "HSE06, without phonons or spin–orbit coupling", "program": "dft", "known_error": "In our tests on 44 magnetic insulators of 3d metals, HSE06 missed the measured gap, mostly an edge of absorption, by 0.7 eV on average, and was usually too wide."}, "notes": ["Excitations within a partly filled d shell can absorb light far below this gap.", "Coordinates of k are in the reciprocal axes of the conventional cell.", "The remaining notes are on the crystal's structure and ground state.", "r²SCAN+U+rVV10 can choose the wrong magnetic order, or give one to a crystal that really has none."], "caution": "The crystal's structure or ground state is in some doubt; see the notes after the results.", "structure": {"cell": {"a": 16.759, "b": 7.471, "c": 11.476, "beta": 131.48}, "sites": [["Ni", "4e", 0, -0.0048, 0.25], ["Al", "8f", 0.0874, 0.251, 0.5342], ["Cl", "8f", 0.0721, 0.2248, 0.1924], ["Cl", "8f", 0.0861, 0.2424, 0.7218], ["Cl", "8f", 0.1561, 0.0112, 0.5229], ["Cl", "8f", 0.1628, 0.4877, 0.5546]], "relaxed_in": "r²SCAN+U+rVV10 (U = 2.4 eV on Ni)", "starting_structure": "a calculated one from the Materials Project"}, "values": {"band_gap_eV": 4.34, "gap_type": "indirect", "valence_top_at": "Γ", "conduction_bottom_at": "zone-boundary point k = (0.5, 0.5, 0)", "least_direct_gap_eV": 4.38, "least_direct_gap_at": "zone-boundary point k = (0.5, 0.5, 0)", "sizes_of_the_largest_moments_within_atomic_spheres_μB": {"Ni": 1.69}}, "ground_state": {"method": "r²SCAN+U+rVV10", "program": "dft", "energy_above_hull_meV_per_atom": 33, "band_gap_eV": 3.25, "magnetic_order": "antiferromagnetic", "kind_of_order_is_decided_in_this_method": false}, "notes_on_the_results": {"notes": ["The remaining notes are on the crystal's structure and ground state.", "Learned potentials relaxed some other structures of this formula and put them higher, and DFT didn't calculate them, so one may still be lower.", "The magnetic order is undecided, since the lowest states are too close to rank with confidence."]}, "run_times": {"this_property": ["HSE06 single point with band energies (22 atoms, 16 k-points, bands at 5 k-points, spin-polarised): 2.1 min on 16 vCPUs (AMD EPYC)."]}}